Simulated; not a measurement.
{"series": "Pt(CH3)2(cod)* → Pt(cyclo[CH2CH2CHCHCH2CHCHCH])(CH3)2* + H* (cod is 1,5-cyclooctadiene, C8H12), on the clean faces of conductors", "what_changes": "the face", "about": "These values are gathered from the members' own records, and the series may have further members that aren't given here. A pair of members is compared in the methods that have both. The methods disagree on it if two put it in opposite orders, each by more than any stated margin, and it's otherwise too close to tell if one is within that margin. Signs are counted likewise. A percentage is null where the mean size is within the margin. Agreement between methods doesn't show that they're right.", "quantities": [{"quantity": "the reaction's energy, in eV", "methods_and_checks": ["Plane-wave PAW DFT. rev-vdW-DF2 made the structures and vibrations, from starts that learned potentials proposed, and r²SCAN+rVV10, optB88-vdW and RPBE are single points on those structures. optB88-vdW is close kin to rev-vdW-DF2, so their agreement shows little, and RPBE has no dispersion, so it binds large fragments too weakly. A star marks what is adsorbed. Each fragment is alone in its cell on a clean face, where a film that grows is crowded and rough. Energies are electronic, with no zero-point energy unless they say so. Against 9 binding energies of H, O and small molecules on Ru, Rh and Ir, derived from measurements, the mean absolute error was 0.33 eV (29% of the mean size) in rev-vdW-DF2, 0.49 (43%) in r²SCAN+rVV10, 0.33 (29%) in optB88-vdW and 0.29 (25%) in RPBE. In rev-vdW-DF2, all of them were too strong. RPBE's error is mostly that of NH₃ and two alkanes, which it binds too weakly or not at all. In rev-vdW-DF2, 7 differences between them of over 0.2 eV (0.61 on average) were 25% off, and 100% had the right sign. So rev-vdW-DF2 missed our pass mark (0.2 eV and 25%, with differences under 50% off and 85% right in sign). Trends between faces are barely tested. No measured case had a halogen, a precursor or a large ligand, or was on Mo or a compound. In all 26 whole reactions that were checked against tabulated enthalpies (of metal halides, carbonyls and RuO₄), all four methods put the way from the gaseous precursor to the film too far uphill, by a mean 1.6 to 1.9 eV a molecule (47% to 57% of the mean size). Their spread doesn't show this error, and how it's shared among the steps is unknown."], "members": [{"member": "Pt(111)", "note": "Pt(cyclo[CH2CH2CHCHCH2CHCHCH])(CH3)2* has a ring that lies on the slab, and holds its Pt by only one carbon, so it's well on the way to splitting.", "rev-vdW-DF2": -0.47, "r²SCAN+rVV10": -0.65, "optB88-vdW": -0.33, "RPBE": -0.28}, {"member": "PtSi(011)", "rev-vdW-DF2": -0.44, "r²SCAN+rVV10": -0.51, "optB88-vdW": -0.45, "RPBE": -0.57}], "agreement": {"margin": 0.05, "all methods but RPBE": {"on_each_member's_sign": {"agree": 2, "disagree": 0}, "on_each_pair's_order": {"agree": 0, "disagree": 1}}, "all methods": {"on_each_member's_sign": {"agree": 2, "disagree": 0}, "on_each_pair's_order": {"agree": 0, "disagree": 1}}, "r²SCAN+rVV10 against rev-vdW-DF2": {"on_each_member's_sign": {"agree": 2, "disagree": 0}, "on_each_pair's_order": {"agree": 0, "disagree": 0, "too_close_to_tell": 1}, "mean_difference": -0.125, "mean_absolute_difference_as_percent_of_the_mean_size": 27.5, "mean_absolute_difference_in_changes_between_members_as_percent_of_their_mean_size": null}, "optB88-vdW against rev-vdW-DF2": {"on_each_member's_sign": {"agree": 2, "disagree": 0}, "on_each_pair's_order": {"agree": 0, "disagree": 0, "too_close_to_tell": 1}, "mean_difference": 0.065, "mean_absolute_difference_as_percent_of_the_mean_size": 16.5, "mean_absolute_difference_in_changes_between_members_as_percent_of_their_mean_size": null}, "RPBE against rev-vdW-DF2": {"on_each_member's_sign": {"agree": 2, "disagree": 0}, "on_each_pair's_order": {"agree": 0, "disagree": 0, "too_close_to_tell": 1}, "mean_difference": 0.03, "mean_absolute_difference_as_percent_of_the_mean_size": 35.2, "mean_absolute_difference_in_changes_between_members_as_percent_of_their_mean_size": null}}}, {"quantity": "the barrier, as the rise from the reactants to the highest of them, the top and the products, in eV", "methods_and_checks": ["Plane-wave PAW DFT. rev-vdW-DF2 made the structures and vibrations, from starts that learned potentials proposed, and r²SCAN+rVV10, optB88-vdW and RPBE are single points on those structures. optB88-vdW is close kin to rev-vdW-DF2, so their agreement shows little, and RPBE has no dispersion, so it binds large fragments too weakly. A star marks what is adsorbed. Each fragment is alone in its cell on a clean face, where a film that grows is crowded and rough. Energies are electronic, with no zero-point energy unless they say so. Against 15 barriers of small molecules on Ru, Rh, Ir and NiAl, derived from measurements (three are those of functionals that match molecular beams, one of them RPBE), the mean absolute error was 0.41 eV (46% of the mean size) in rev-vdW-DF2, 0.50 (55%) in r²SCAN+rVV10, 0.35 (39%) in optB88-vdW and 0.16 (18%) in RPBE. On average rev-vdW-DF2 put the 7 from the gas 0.56 eV (77%) too low, the 5 splittings on the surface 0.29 eV (31%) too low and the 3 recombinations 0.28 eV (22%) too high. In rev-vdW-DF2, 29 differences between them of over 0.2 eV (0.87 on average) were 58% off, and 86% had the right sign. So rev-vdW-DF2 missed our pass mark (0.2 eV and 25%, with differences under 50% off and 85% right in sign). RPBE met it. Trends between faces are barely tested. No measured case had a halogen, a precursor or a large ligand, or was on Mo or a silicide. In all 26 whole reactions that were checked against tabulated enthalpies (of metal halides, carbonyls and RuO₄), all four methods put the way from the gaseous precursor to the film too far uphill, by a mean 1.6 to 1.9 eV a molecule (47% to 57% of the mean size). Their spread doesn't show this error, and how it's shared among the steps is unknown."], "members": [{"member": "Pt(111)", "note": "Pt(cyclo[CH2CH2CHCHCH2CHCHCH])(CH3)2* has a ring that lies on the slab, and holds its Pt by only one carbon, so it's well on the way to splitting. On PET-MAD the molecule broke as it landed in 38 of 112 tries, so it probably also has a faster way to split than this one.", "rev-vdW-DF2": 0.51, "r²SCAN+rVV10": 0.5, "optB88-vdW": 0.49, "RPBE": 0.45}, {"member": "PtSi(011)", "note": "On PET-MAD the molecule broke as it landed in 43 of 112 tries, so it probably also has a faster way to split than this one.", "r²SCAN+rVV10": 1.46, "optB88-vdW": 1.43, "RPBE": 1.32}]}]}